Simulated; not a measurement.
{"formula": "K2PtS15", "space_group": "Cc", "property": "band gap", "method": {"name": "HSE06, without phonons or spin–orbit coupling, but for the values that name the coupling", "program": "dft", "known_error": "In our tests on nine compounds of Pd, Pt or Ir without moments, none an oxide, fluoride or chloride, HSE06 missed the measured gap by 0.3 eV on average, either way."}, "notes": ["The change that spin–orbit coupling makes to the gap is from HSE06 made self-consistent with it.", "Coordinates of k are in the reciprocal axes of the conventional cell."], "values": {"band_gap_eV": 2.66, "gap_type": "indirect", "valence_top_at": "Γ", "conduction_bottom_at": "zone-boundary point k = (0.5, 0.5, −0.5)", "least_direct_gap_eV": 2.72, "least_direct_gap_at": "zone-boundary point k = (0.5, 0.5, −0.5)", "band_gap_with_spin_orbit_eV": 2.66, "least_direct_gap_with_spin_orbit_eV": 2.72}, "structure": {"cell": {"a": 14.998, "b": 9.765, "c": 12.235, "beta": 92.16}, "sites": [["K", "4a", 0, 0.0643, 0], ["K", "4a", 0.0979, 0.3386, 0.2425], ["Pt", "4a", 0.2224, 0.2869, 0.6036], ["S", "4a", 0.0706, 0.2897, 0.8238], ["S", "4a", 0.0912, 0.3996, 0.526], ["S", "4a", 0.1493, 0.0782, 0.6535], ["S", "4a", 0.1877, 0.376, 0.7815], ["S", "4a", 0.232, 0.0851, 0.1388], ["S", "4a", 0.2387, 0.124, 0.9714], ["S", "4a", 0.2444, 0.2074, 0.4208], ["S", "4a", 0.292, 0.4983, 0.5507], ["S", "4a", 0.3198, 0.035, 0.425], ["S", "4a", 0.3283, 0.4057, 0.1921], ["S", "4a", 0.3658, 0.1993, 0.6648], ["S", "4a", 0.3998, 0.3042, 0.8035], ["S", "4a", 0.4445, 0.4953, 0.7505], ["S", "4a", 0.4674, 0.1136, 0.2365], ["S", "4a", 0.4796, 0.1928, 0.0798]], "relaxed_in": "r²SCAN+rVV10", "starting_structure": "a calculated one from the Materials Project"}, "ground_state": {"method": "r²SCAN+rVV10", "program": "dft", "energy_above_hull_meV_per_atom": 15, "band_gap_eV": 1.99, "band_gap_with_spin_orbit_eV": 1.99, "magnetic_order": "none"}, "run_times": {"this_property": ["HSE06 single point with band energies, 2 runs (36 atoms, 9 k-points): 26 s (bands at 1 k-point) and 63 s (bands at 7 k-points) on 32 vCPUs (AMD EPYC).", "HSE06+SOC single point with band energies (36 atoms, 9 k-points, bands at 1 k-point): 2.4 min on 32 vCPUs (AMD EPYC).", "Together these used 2.1 vCPU-hours."]}}